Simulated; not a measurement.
{"formula": "TiIr", "space_group": "Cmcm", "property": "plasma frequency and Fermi velocity", "method": {"name": "r²SCAN", "program": "The DFT code and BoltzTraP2 26.3.1", "known_error": "In our tests on 28 metals, its plasma frequencies missed the measured ones by 13% in the median and were mostly too high, most of all in the magnets Fe and FeSn, at 1.7 and 2.6 times the measured."}, "notes": ["BoltzTraP2 interpolated the bands from 1036 irreducible k-points. The sums over the Fermi surface are at 300 K, without spin–orbit coupling. The plasma frequency is Drude's, unscreened. All electrons are taken to have one mean free path λ, which isn't calculated. Correlations that make electrons heavier are left out.", "These are the figures of the magnetic order that is given, and can change much with that order."], "caution": "The crystal's structure or ground state is in some doubt; see the notes after the results.", "values": {"plasma_frequency_eV": 3.7, "rms_fermi_velocity_1e5_m_per_s": 3.25, "resistivity_times_mean_free_path_1e-16_ohm_m2": 14.5, "lowest_plasma_frequency_eV": 3.35, "highest_plasma_frequency_eV": 4.05, "resistivity_times_mean_free_path_along_best_axis_1e-16_ohm_m2": 10.8, "resistivity_times_mean_free_path_along_worst_axis_1e-16_ohm_m2": 20.6}, "structure": {"cell": {"a": 6.908, "b": 8.205, "c": 4.197}, "sites": [["Ti", "4c", 0, 0.1074, 0.25], ["Ti", "4c", 0, 0.643, 0.25], ["Ir", "8g", 0.228, 0.3754, 0.25]], "relaxed_in": "r²SCAN", "starting_structure": "a calculated one from the Alexandria database"}, "ground_state": {"method": "r²SCAN", "program": "dft", "energy_above_hull_meV_per_atom": 0, "magnetic_order": "antiferromagnetic"}, "notes_on_the_results": {"notes": ["The plasma frequency is 4.05 eV along a, 3.67 along c and 3.35 along b, with a root mean square of 3.70. On their own k-mesh, these sums have 0.74 states per eV and atom at the Fermi level.", "The resistivity times λ is 10.8 × 10⁻¹⁶ Ω m² along a, 15.1 along c and 20.6 along b, with a harmonic mean of 14.5.", "The remaining notes are on the crystal's structure and ground state.", "DFT often gives a metal weak moments that the real one lacks, so this one's may not be real."]}, "run_times": {"this_property": ["r²SCAN single point with band energies, 9 runs (16 atoms, 360 k-points, spin-polarised): from 28 s (bands at 156 k-points) to 96 s (bands at 320 k-points) on 16 vCPUs, summing to 8.4 min.", "BoltzTraP2, band interpolation and Boltzmann transport, 4 runs (16 atoms, 18 bands): from 7 s (69 irreducible k-points) to 14 s (1,036 irreducible k-points) on 4 vCPUs (Intel Xeon), summing to 42 s.", "Together these used 2.3 vCPU-hours."]}}